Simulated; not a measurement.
{"formula": "CsPdAlF6", "space_group": "Pnma", "property": "refractive index and optical absorption", "method": {"name": "r²SCAN by independent particles, moved to HSE06's gap, without excitons, local fields, phonons or spin–orbit coupling", "program": "dft", "known_error": "We have no test on magnets, and in our tests on 54 other crystals with direct gaps over 1.2 eV, it missed the refractive index measured below the gap by 3% on average."}, "notes": ["In a magnet one shift for all transitions is crude, and those within an ion's own shell, which colour many such crystals, are missing.", "The onsets share the error of HSE06's gap. In our one test on a magnet of a 4d or 5d metal HSE06's gap was about 2 eV wider than the measured one, and in 44 magnetic insulators of 3d metals it missed by 0.7 eV on average.", "Coordinates of k are in the reciprocal axes of the conventional cell.", "The remaining notes are on the crystal's structure and ground state.", "r²SCAN can choose the wrong magnetic order, or give one to a crystal that really has none."], "caution": "Some of these results are doubtful; see the notes after them.", "values": {"refractive_index_at_long_wavelengths": 1.52, "electronic_permittivity": 2.32, "refractive_index_at_589_nm": 1.54, "refractive_index_at_589_nm_by_polarisation": {"along a": 1.58, "along b": 1.52, "along c": 1.52}, "birefringence_at_long_wavelengths": 0.053, "birefringence_at_589_nm": 0.069, "abbe_number": 41, "onset_of_direct_absorption_at_1_per_μm_eV": 4.21, "onset_above_band_gap_eV": 0.39, "onset_of_direct_absorption_at_10_per_μm_eV": 4.24, "direct_absorption_at_589_nm_per_μm": 0, "efficiency_of_an_ideal_solar_cell_0.5_μm_thick_by_direct_absorption_percent": 0.1}, "structure": {"cell": {"a": 7.562, "b": 7.18, "c": 10.208}, "sites": [["Cs", "4c", 0.0009, 0.25, 0.3578], ["Pd", "4c", 0.2491, 0.25, 0.7496], ["Al", "4a", 0, 0, 0], ["F", "4c", 0.0008, 0.25, 0.0222], ["F", "4c", 0.4989, 0.25, 0.8482], ["F", "8d", 0.1676, 0.0172, 0.8754], ["F", "8d", 0.1696, 0.518, 0.1231]], "relaxed_in": "r²SCAN", "starting_structure": "a calculated one from the Materials Project"}, "ground_state": {"method": "r²SCAN", "program": "dft", "energy_above_hull_meV_per_atom": 0, "magnetic_order": "antiferromagnetic"}, "notes_on_the_results": {"notes": ["Every transition is moved up by 1.83 eV, which makes the least direct gap 3.83 eV, as in HSE06. That is also its band gap, to within 0.02 eV. The calculated cell is nearly 2 copies of a smaller one, whose bands it folds together, so the least direct gap here may be an indirect gap of that smaller cell.", "The transition across r²SCAN's least direct gap, at a point near k = (0, 0.33, 0) in this cell's folded zone, is forbidden or nearly so: its Kane energy 2|p|²/m is under 0.01 eV. No transition at that point up to 3.0 eV higher has a mean Kane energy of 1 eV.", "Direct absorption that is under 1 per μm, but can still matter in a thick piece, begins at the least direct gap of 3.83 eV.", "Some polarisation reaches 1 per μm at 3.96 eV, but from 3.99 to 4.20 eV none does, and only at 4.52 eV do they all. By axis, it is first reached at 4.20 eV along a, 4.51 eV along b and 3.96 eV along c. In between, the strongest absorption falls back to 0.00 per μm, at 4.13 eV.", "Up to 11 eV, the mean ε₂, smoothed by 0.1 eV, has peaks of 1.1 at 4.3 eV, 0.67 at 5.4 eV, 1.4 at 7.3 eV and 0.94 at 8.1 eV.", "A weaker band lies below the main absorption, and the onset at 1 per μm may be either's.", "The remaining notes are on the crystal's structure and ground state.", "The crystal's structure is within 0.1 Å of space group Imma.", "Without a U, the gap in r²SCAN of a compound with moments on an open d shell can be several times too narrow."]}, "run_times": {"this_property": ["HSE06 single point with band energies (36 atoms, 18 k-points, bands at 6 k-points, spin-polarised): 60 s on 32 vCPUs (AMD EPYC).", "r²SCAN single point with independent-particle optics (36 atoms, 72 k-points, 36-point k-mesh for the optics, 279 bands, k·p interpolation between the k-points, spin-polarised): 2.1 min on 16 vCPUs (AMD EPYC).", "r²SCAN single point with independent-particle optics (36 atoms, 72 k-points, 1 k-point for the optics, 73 empty bands, spin-polarised): 77 s on 16 vCPUs (AMD EPYC).", "Together these used 86 vCPU-minutes."]}}